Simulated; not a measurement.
{"formula": "Zn3BeSe4", "space_group": "P-43m", "property": "point defect", "of": {"defect": "Li on Be's site"}, "method": {"name": "r²SCAN supercell at one k-point, searched from several starting structures in PBEsol, corrected for its size, and set against HSE06's band edges", "program": "VASP 6.6.1, with our DFT code for the band edges and the permittivity, and pydefect 0.10.1 for the correction", "known_error": "Twenty-four acceptors' levels were 0.26 eV from measured ones on average, and mostly too deep, and localised holes were up to 0.8 eV too deep; formation energies were 0.5 eV off for Schottky and Frenkel pairs, nearly all in halides, and a like calculation of neutral oxygen vacancies was 0.8 eV off."}, "notes": ["Charges from +1 to −1 were calculated, in a supercell of 48 atoms whose images lie 9.6 Å apart. There, at one mean-value k-point, away from Γ, VASP relaxed nine defect structures with PBEsol, and then, with r²SCAN, the best at each charge that the defect held. A relaxation stops, often at its first step in the second functional, once it is predicted to gain under 4 meV more in the first or 8 meV in the second, and that gain is counted. One that runs out of steps may have up to 50 meV left. The size correction (after Kumagai and Oba) uses a static permittivity of 9.0.", "The remaining notes are on the crystal's structure and ground state.", "The gap in r²SCAN is typically 20 to 30% too narrow, by our tests."], "caution": "Some of these results are doubtful; see the notes after them.", "structure": {"cell": {"a": 5.54}, "sites": [["Zn", "3c", 0, 0.5, 0.5], ["Be", "1a", 0, 0, 0], ["Se", "4e", 0.2367, 0.2367, 0.2367]], "relaxed_in": "r²SCAN", "starting_structure": "a calculated one, made by putting other elements into a structure from the Materials Project or the Crystallography Open Database and relaxing it with the learned potential PET-OMat"}, "values": {"host_band_gap_eV": 2.99, "stable_charges": [0, -1], "further_charges_may_be_stable": true, "transition_levels": [{"charges": "0/-1", "above_valence_band_eV": 0.17, "below_conduction_band_eV": 2.81}], "formation_energy_with_fermi_level_at_valence_band_top_eV": {"+1": 1.65, "0": 0.98, "-1": 1.15}, "formation_energy_with_fermi_level_in_mid_gap_eV": -0.34, "growth_for_these_energies": {"favours_the_defect": "most", "chemical_potentials_from_elements_at_0_K_eV": {"Li": -2.14, "Be": -1.88}, "in_equilibrium_with": ["the phases into which the crystal would decompose, in its place", "elemental Se", "solid BeSe from the Materials Project", "solid Li₂Se from the Materials Project"]}, "unpaired_electrons": {"0": 1, "-1": 0}}, "ground_state": {"method": "r²SCAN", "program": "our DFT code", "energy_above_hull_meV_per_atom": 17, "magnetic_order": "none"}, "notes_on_the_results": {"notes": ["Aligned by the mean electrostatic potential, HSE06's valence-band top lies 0.33 eV below r²SCAN's, and its conduction-band bottom 0.18 eV above r²SCAN's, whose gap is 2.48 eV with the supercell's settings. Unless it is said below, a deep level stays put while those edges move, so its depth changes by that edge's shift.", "At the level (0/−1) the hole is localised on a single Se (one with 1 Li and 3 Zn neighbours), though it is at the point of spreading. Its energy is taken from the orbital that it empties, in the distorted cell with that orbital filled, since r²SCAN would spread it out, and moves with the valence-band top from r²SCAN to HSE06. In our tests holes that spread this far over their neighbours came out 0.2 to 0.3 eV too deep in a cell of the usual size. So this acceptor may really be shallow. It isn't known whether the defect can turn positive, since no starting structure put a second hole into the first one's distortion.", "At a charge of −1, it has 4 Se at 2.47 Å, where Be had 4 Se at 2.27 Å. At a charge of 0 the defect has the localised hole. 33% of its orbital is on one Se, with 22% in all on three more Se nearby. The first Se's 3 bonds to Zn, of 2.39 Å, lengthen by 0.04 Å, and its bond to Li, of 2.45 Å, lengthens by 0.23 Å. The Se moves 0.21 Å relative to those neighbours.", "At a charge of +1 it or the atoms near it can rearrange, but the best such structure that was found misses being stable by 0.68 eV where it comes nearest: it has 4 Se at 2.35 to 2.51 Å, where Be had 4 Se at 2.27 Å, and lies 0.6 Å off the site, and two Se have formed a bond of 2.46 Å.", "These energies put the crystal 17 meV per atom above its competing phases of other formulas, which is within the functional's error, so it is taken as level with them, which narrows the chemical potentials' range or fixes them.", "The following capture's numbers are only for information, and aren't settled, since the carrier is loosely trapped, and in GaN such a one's emission came out 0.8 eV too low. At a charge of 0 the defect can capture an electron from the conduction-band bottom, which frees 2.81 eV. The atoms then move, by 2.5 amu^½ Å in mass-weighted distance, and give 0.26 eV to phonons, so the emission peaks at 2.55 eV. Of that relaxation, 0.10 eV is the correction for the cell's size, mostly for the ions' polarisation beyond it. The motion and its forces are only those within the cell. By the forces that set off that motion, the phonons' mean energy is 32 meV, and so the Huang–Rhys factor is 8.3. That makes the band 0.22 eV wide at half its height in the cold, and 0.29 eV at 300 K. The two states' parabolas cross 6.2 eV up, which is the classical barrier to capture without light. Any error in HSE06's gap passes into these energies.", "With the Fermi level less than 1.84 eV below the conduction-band bottom its energy is below zero, so it would form until it had pushed the Fermi level back.", "Only the nearest neighbours are listed, so longer bonds may be left out. HSE06 often makes so wide a gap too narrow, by a few tenths of an eV or, in the widest, by over 2 eV, so levels may lie further from one edge or both than is given, and one just inside the true gap may be missed. The edges' error also passes into the formation energies of charged states, and of those with a shallow or localised carrier."]}, "run_times": {"this_property": ["Our DFT code, r²SCAN single point (8 atoms, 54 k-points): 6 s on 4 vCPUs (AMD EPYC).", "Our DFT code, HSE06 single point (8 atoms, 54 k-points): 13 s on 16 vCPUs (AMD EPYC).", "Our DFT code, r²SCAN single point with band energies (8 atoms, 108 k-points, bands at 4 k-points): 8 s on 4 vCPUs (AMD EPYC).", "Our DFT code, r²SCAN DFPT Γ-point phonons, permittivity and Born charges with their ground state (8 atoms, 5×5×5 k-mesh, further k-points of its own for the field's response): 22 s on 16 vCPUs (AMD EPYC).", "pydefect, finite-size charge corrections, 12 runs: 3 to 4 s each on 4 vCPUs (AMD EPYC), summing to 45 s.", "Its runs, timed or not, include those on the perfect crystal, and any on an element, but not those behind its hull of competing phases."]}}